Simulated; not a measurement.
{"formula": "V2GaN", "space_group": "R3m", "property": "magnetic ground state among collinear orders", "method": {"name": "r²SCAN", "program": "dft", "known_error": "On metals of V to Ni other than oxides and halides in our tests, it told rightly whether a magnet has a net moment or is an antiferromagnet in 82 of 96, made strong magnets' net moments 14% too large on average, and gave moments to 13 of 22 that have no magnetic order. Its competing phases and elements may have used any of our builds. Put on one zero, their energies agreed within 0.13 meV per atom in nine of ten, but about one magnetic run in fifty ended in another state."}, "notes": ["The moments are spins alone, and a site's is that within a sphere whose radius is about 0.4 of its atom's shortest bond.", "A label such as V1 counts that element's sites, in the structure's order.", "Plain r²SCAN's moments in the antiferromagnetic metals that we tested were about right where the measured ones are large, but 1 to 2 μB too high where those are about 2 μB or less. Plain r²SCAN also gives moments, small or large, to many metals that have no magnetic order."], "caution": "Some of these results are doubtful; see the notes after them.", "values": {"magnetic_order": "antiferromagnetic", "kind_of_order_is_decided_in_this_method": false, "net_moment_μB_per_formula_unit": 0.0, "site_moments_μB": {"V1": [0.58, -0.58], "V2": [0.29, -0.29]}, "list_of_orders": [{"order": "the ground state's order (spins opposed in 1/3 of the V1–V2 pairs at 2.78 Å and all at 3.99 Å)", "energy_meV_per_magnetic_atom": -4.7}, {"order": "spins opposed in 2/3 of the V1–V2 pairs at 2.78 Å and none at 3.99 Å (0.3 μB on V)", "energy_meV_per_magnetic_atom": -1.3}, {"order": "parallel spins (0.1 μB on V)", "energy_meV_per_magnetic_atom": -0.6}, {"order": "no moments", "energy_meV_per_magnetic_atom": 0}]}, "structure": {"cell": {"a": 2.857, "c": 19.529}, "sites": [["V", "3a", 0, 0, 0], ["V", "3a", 0, 0, 0.2174], ["Ga", "3a", 0, 0, 0.4414], ["N", "3a", 0, 0, 0.6089]], "relaxed_in": "r²SCAN", "starting_structure": "a calculated one from the Alexandria database"}, "ground_state": {"method": "r²SCAN", "program": "dft", "energy_above_hull_meV_per_atom": 21}, "notes_on_the_results": {"notes": ["By their coarse meshes of k-points, the list's energies can be several meV off.", "Another structure of this formula, one from the Materials Project in space group P6_3/mmc, lies 14 meV per atom below the crystal.", "The magnetic order is undecided, since the lowest states are too close to rank with confidence. The values are for one of them. Spins are opposed in 1/3 of the V1–V2 pairs at 2.80 Å and in 2/3 of the V1–V1 pairs at 2.86 Å. The spins form alternating (101) layers, 2.5 Å apart. The pairs that N bridges at over 140° are V–N–V at 4.00 Å (180°), all opposed. DFT often gives a metal weak moments that the real one lacks, so this one's may not be real.", "This is the lowest state found from 11 collinear starts. The list's distances and energies, per V, are from rougher runs with fewer k-points, on the structure relaxed from parallel spins. With the two compared states relaxed and with the full k-points, this state lies 3.3 meV per V below the state without moments."]}}